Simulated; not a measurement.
{"formula": "NaTl2HgCl5", "space_group": "Cmc2_1", "property": "electric field gradients and quadrupole couplings", "method": {"name": "r²SCAN+rVV10", "program": "dft", "known_error": "These runs use's own PAW data, which differ from the ground state's."}, "notes": ["The gradients are for atoms at rest. Vzz is the tensor's principal value of largest size. A coupling is the size of eQVzz/h, for the isotope's tabulated quadrupole moment Q (Stone, IAEA, INDC(NDS)-0833, 2021). A site's number counts its element's sites in the structure's order.", "Spin–orbit coupling is left out, which can move the gradients at and beside Tl and Hg. In our tests it moved some heavy elements' by next to nothing, and Bi's in Bi₂Se₃ by over half.", "We haven't compared a gradient at Tl1, Tl2 and Hg with measurement, so the known error doesn't cover it.", "The remaining notes are on the crystal's structure and ground state.", "Without spin–orbit coupling, the gap in r²SCAN+rVV10 of a halide of Tl or Pb is typically about 10% too narrow."], "caution": "Some of these results are doubtful; see the notes after them.", "values": {"sites": {"Na": {"Vzz_1e21_V_per_m2": -1.05, "asymmetry": 0.99, "isotope": "23Na", "quadrupole_coupling_size_MHz": 2.65, "highest_NQR_line_MHz": 1.53}, "Tl1": {"Vzz_1e21_V_per_m2": 5.97, "asymmetry": 0.42}, "Tl2": {"Vzz_1e21_V_per_m2": -11.5, "asymmetry": 0.8}, "Hg": {"Vzz_1e21_V_per_m2": -13.0, "asymmetry": 0.73, "Vzz_axis": "towards a neighbouring Cl", "isotope": "201Hg", "quadrupole_coupling_size_MHz": 122, "highest_NQR_line_MHz": 66.0}, "Cl1": {"Vzz_1e21_V_per_m2": -3.26, "asymmetry": 0.07, "isotope": "35Cl", "quadrupole_coupling_size_MHz": 6.43, "highest_NQR_line_MHz": 3.22}, "Cl2": {"Vzz_1e21_V_per_m2": 12.0, "asymmetry": 0.17, "isotope": "35Cl", "quadrupole_coupling_size_MHz": 23.6, "highest_NQR_line_MHz": 11.9}, "Cl3": {"Vzz_1e21_V_per_m2": -7.08, "asymmetry": 0.78, "isotope": "35Cl", "quadrupole_coupling_size_MHz": 14.0, "highest_NQR_line_MHz": 7.67}, "Cl4": {"Vzz_1e21_V_per_m2": -7.54, "asymmetry": 0.55, "isotope": "35Cl", "quadrupole_coupling_size_MHz": 14.9, "highest_NQR_line_MHz": 7.81}, "Cl5": {"Vzz_1e21_V_per_m2": 10.9, "asymmetry": 0.2, "isotope": "35Cl", "quadrupole_coupling_size_MHz": 21.6, "highest_NQR_line_MHz": 10.9}}}, "structure": {"cell": {"a": 4.157, "b": 17.402, "c": 13.507}, "sites": [["Na", "4a", 0, 0.026, 0], ["Tl", "4a", 0, 0.3591, 0.162], ["Tl", "4a", 0, 0.3992, 0.7702], ["Hg", "4a", 0, 0.2878, 0.4437], ["Cl", "4a", 0, 0.0116, 0.6854], ["Cl", "4a", 0, 0.1397, 0.4596], ["Cl", "4a", 0, 0.1829, 0.0732], ["Cl", "4a", 0, 0.2227, 0.8084], ["Cl", "4a", 0, 0.4341, 0.3958]], "relaxed_in": "r²SCAN+rVV10", "starting_structure": "a calculated one from the Alexandria database"}, "ground_state": {"method": "r²SCAN+rVV10", "program": "dft", "energy_above_hull_meV_per_atom": 50, "magnetic_order": "none"}, "notes_on_the_results": {"notes": ["Where the asymmetry is near 1, Vzz's sign and axis say little."]}, "run_times": {"this_property": ["r²SCAN+rVV10 single point with electric field gradients (18 atoms, 96 k-points): 73 s on 4 vCPUs (Intel Xeon)."]}}